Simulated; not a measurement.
{"material": "amorphous SiO₂/largely crystalline HfO₂ with an oxide layer of 75% Ba and 25% Ga", "family": "dipole layers between amorphous silica and largely crystalline hafnia", "design": {"dopant": "Ba", "codopant": "Ga", "share": 25}, "added_cations_1e14_per_cm2": {"Ba": 5.44, "Ga": 1.81}, "method": "Learned potentials made this structure. NEP89 quenched the two films, and PET-MAD relaxed them, and then, with every mass set to 25 u, melted the middle of the stack at 5000 K, held it at 3200 K for 4.5 ps, cooled it to 1400 K in 9 ps and then to 100 K, and relaxed it. r²SCAN at 500 eV (PAW, Γ point, dipole correction) then relaxed it for up to 12 steps, towards 0.12 eV/Å. Atoms tagged 0 stayed where the potentials put them, and those tagged 2 moved as one body. The undoped stacks' and crystalline oxides' values were calculated beforehand in the DFT code, with the same PAW files. A threshold shift is the vacuum step of a blank, which is the same stack with a layer of HfO₂, less this stack's.", "check_against_measurements": "This method missed its check: for six elements, differences between mean shifts were 0.32 V off, where 0.25 was allowed and predicting no change gives 0.44. That supports a large change's direction, and not its size. The other quantities are unchecked. No measured shift was compared for Ba. No measured shift was compared for Ga.", "limits": "There is no silicon channel, gate metal or fixed charge, and the layer was put at the interface by hand. The potentials have no explicit long-range electrostatics. PET-MAD's energies favour large dipoles more than r²SCAN's do, so it probably exaggerates differences between layers. The slab's free faces can set its gap. The melt's height is fixed by an assumed volume for each oxide, which the added thickness mostly repeats.", "note": "This is one small glass. Its step scatters from glass to glass by 0.6 to 1.2 V, depending on the layer, so only the mean of many is a prediction. A state's shares are as the DFT code divides it among the atoms, and another division would give other shares.", "zero_of_the_shifts": "The blank only adds HfO₂ to HfO₂, which should shift nothing, yet its vacuum step lies 0.26 ± 0.05 V from that of the stack with no layer, for an unknown cause. So the zero of these shifts is unsure by about that much, and those from the blank were mostly more negative than the measured ones.", "threshold_shift_of_all_cells_V": {"mean": -0.986, "standard_error": 0.088, "cells": 128, "mean_from_the_stack_with_no_layer": -0.721}, "r2SCAN": {"vacuum_step_hafnia_less_silica_eV": 0.12, "slab_gap_eV": 3.997, "highest_filled_state_shares": {"Si": 0.0, "O": 0.95, "Hf": 0.05, "Ba": 0.0, "Ga": 0.0}, "lowest_empty_state_shares": {"Si": 0.16, "O": 0.6, "Hf": 0.08, "Ba": 0.09, "Ga": 0.07}, "threshold_shift_V": -0.742, "largest_force_left_eV_per_angstrom": 0.097, "dopants": {"Ba": {"effective_coordination_number": 5.75, "oxygen_bond_angstrom": 2.711, "share_of_its_oxygens_on_Si": 0.52, "share_of_its_oxygens_on_Hf": 0.52}, "Ga": {"effective_coordination_number": 3.97, "oxygen_bond_angstrom": 1.851, "share_of_its_oxygens_on_Si": 0.25, "share_of_its_oxygens_on_Hf": 0.75}}, "Si_O_Si_bridges": 44, "oxygens_on_one_Si": 8, "O_O_bonds": 0}, "structure_from_the_learned_potentials": {"cell_angstrom": [10.5, 10.5, 30.0], "elements": "Si O O Si Si O O O O Si O O O Si O Si O Si O O O O Si O Si Si Si Si O O Si O O O Si Si Si Si O O O O Si O O O Si O O O O O O O O Si O O O O O O O O O Si O Si O Si O Si O O O Hf O O Hf O Hf Hf Hf O O Hf Hf O Hf O O O Hf O Hf O O O O O Hf Hf O O Hf O Hf O O O O O O Hf Hf O O Hf O O O O O Hf O Hf O O O Hf O Hf O O O Hf Hf O O Hf O O O O Ba O O O O Ba O O O O Ga Ba Ga O Ba Ba Ba", "tags": "01111010111010101101110001110011001101001000010100111111110111100010000121221121212121122221121111212221221111211112212212112222221221121211212111111111111111111", "positions_angstrom": [[6.169, 8.598, 8.74], [0.393, 1.324, 12.236], [10.103, 3.122, 10.127], [9.39, 0.766, 11.9], [7.428, 6.948, 12.31], [3.147, 6.063, 6.981], [3.221, 4.592, 13.788], [7.966, 6.501, 6.238], [5.248, 8.05, 9.999], [8.91, 8.949, 14.041], [6.915, 5.532, 12.881], [3.481, 0.656, 8.401], [7.739, 6.264, 15.309], [1.668, 5.991, 7.671], [7.577, 9.484, 14.763], [1.436, 3.488, 6.372], [1.507, 9.611, 12.805], [1.743, 0.689, 12.898], [7.749, 8.847, 8.932], [9.673, 2.14, 14.771], [5.042, 1.232, 10.435], [1.602, 7.236, 11.706], [9.06, 3.06, 6.718], [9.16, 4.525, 7.362], [2.323, 1.757, 8.588], [0.241, 4.154, 11.238], [6.973, 5.144, 14.492], [0.793, 6.952, 10.372], [2.502, 4.258, 5.359], [5.231, 5.897, 5.581], [8.744, 7.777, 9.676], [10.4, 5.625, 10.66], [0.892, 1.212, 9.11], [1.892, 6.64, 9.151], [4.744, 7.545, 11.467], [9.012, 2.913, 13.567], [6.396, 6.218, 6.725], [2.262, 8.184, 12.843], [6.425, 4.864, 7.662], [9.197, 1.808, 7.751], [10.104, 8.555, 15.017], [5.918, 7.503, 7.581], [6.14, 3.351, 7.085], [2.119, 2.193, 7.036], [5.834, 2.175, 8.155], [2.959, 2.736, 9.704], [3.899, 4.96, 6.008], [4.095, 6.05, 11.594], [10.445, 3.09, 5.777], [4.702, 3.563, 6.336], [2.226, 7.414, 14.213], [2.987, 1.191, 11.958], [1.85, 4.279, 11.58], [9.954, 3.988, 12.698], [6.071, 7.85, 12.401], [3.806, 2.178, 10.98], [4.355, 3.478, 11.731], [9.119, 0.707, 10.28], [7.493, 2.953, 6.203], [5.641, 4.774, 15.323], [7.854, 6.961, 10.756], [10.223, 8.207, 10.22], [7.829, 3.751, 14.315], [9.209, 6.753, 8.569], [0.376, 6.528, 6.751], [5.028, 0.92, 8.819], [9.095, 9.909, 12.678], [9.854, 1.72, 9.234], [5.696, 10.062, 8.319], [9.309, 6.097, 7.121], [1.32, 4.409, 7.732], [3.342, 4.693, 12.2], [7.409, 10.232, 22.823], [9.246, 4.33, 17.071], [2.155, 2.497, 24.589], [5.659, 3.868, 23.114], [9.298, 6.37, 20.271], [9.18, 8.81, 20.992], [3.911, 6.452, 24.216], [2.206, 8.886, 20.95], [2.159, 3.867, 23.116], [3.517, 0.922, 15.855], [9.158, 9.118, 23.116], [9.082, 1.04, 20.938], [5.662, 5.306, 24.64], [7.402, 2.221, 20.566], [0.526, 7.516, 20.356], [7.407, 7.706, 22.632], [0.411, 6.453, 24.216], [0.406, 7.705, 22.632], [9.159, 7.748, 24.589], [3.186, 2.973, 16.346], [2.316, 10.145, 19.166], [5.66, 0.057, 24.639], [2.246, 4.951, 19.41], [3.932, 3.595, 19.091], [3.597, 8.64, 18.79], [9.075, 3.606, 20.844], [2.156, 7.747, 24.591], [4.198, 0.684, 19.064], [2.158, 9.117, 23.118], [7.41, 6.453, 24.216], [3.904, 7.705, 22.633], [4.502, 9.77, 15.565], [0.409, 1.204, 24.214], [0.409, 10.231, 22.826], [0.3, 2.311, 20.472], [7.668, 8.727, 18.871], [2.068, 1.175, 20.467], [2.168, 3.609, 21.014], [0.405, 2.455, 22.63], [5.662, 8.886, 20.811], [7.243, 6.026, 18.794], [8.982, 4.748, 18.932], [7.506, 7.435, 20.395], [9.159, 0.056, 24.64], [3.902, 2.455, 22.63], [5.61, 4.9, 19.426], [0.41, 4.982, 22.827], [2.16, 0.056, 24.64], [0.501, 3.814, 19.089], [5.656, 2.498, 24.585], [0.421, 9.091, 19.008], [3.914, 7.529, 20.446], [2.162, 5.305, 24.641], [3.909, 1.204, 24.214], [9.156, 2.498, 24.585], [3.909, 4.981, 22.826], [5.656, 7.748, 24.588], [9.159, 3.869, 23.114], [5.682, 1.2, 21.034], [7.41, 1.204, 24.212], [3.908, 10.231, 22.826], [10.316, 1.191, 18.782], [1.006, 6.407, 18.627], [5.658, 9.119, 23.115], [3.896, 2.213, 20.532], [7.404, 2.457, 22.629], [5.686, 3.664, 21.013], [9.117, 10.157, 19.449], [9.16, 5.307, 24.64], [7.245, 3.492, 18.923], [7.41, 4.984, 22.824], [2.165, 0.22, 17.223], [6.398, 8.029, 16.604], [5.693, 6.388, 20.78], [3.984, 6.064, 18.907], [5.092, 1.956, 14.872], [7.288, 0.734, 18.998], [1.868, 8.214, 16.53], [2.143, 1.069, 14.404], [8.661, 7.529, 13.155], [3.73, 8.591, 12.176], [8.34, 1.891, 12.472], [5.738, 10.377, 19.727], [7.406, 2.33, 16.544], [4.226, 3.642, 15.005], [2.22, 6.329, 20.859], [10.239, 5.97, 14.777], [5.78, 0.022, 13.276], [0.687, 2.504, 16.714]]}, "structure_after_r2SCAN": {"cell_angstrom": [10.5, 10.5, 30.0], "elements": "Si O O Si Si O O O O Si O O O Si O Si O Si O O O O Si O Si Si Si Si O O Si O O O Si Si Si Si O O O O Si O O O Si O O O O O O O O Si O O O O O O O O O Si O Si O Si O Si O O O Hf O O Hf O Hf Hf Hf O O Hf Hf O Hf O O O Hf O Hf O O O O O Hf Hf O O Hf O Hf O O O O O O Hf Hf O O Hf O O O O O Hf O Hf O O O Hf O Hf O O O Hf Hf O O Hf O O O O Ba O O O O Ba O O O O Ga Ba Ga O Ba Ba Ba", "tags": "01111010111010101101110001110011001101001000010100111111110111100010000121221121212121122221121111212221221111211112212212112222221221121211212111111111111111111", "positions_angstrom": [[6.169, 8.598, 8.74], [0.4, 1.464, 12.212], [10.152, 3.158, 10.098], [9.376, 0.958, 11.924], [7.446, 7.13, 12.323], [3.147, 6.063, 6.981], [3.32, 4.746, 13.71], [7.966, 6.501, 6.238], [5.237, 8.085, 9.969], [8.912, 9.161, 14.066], [6.905, 5.741, 12.924], [3.481, 0.656, 8.401], [7.746, 6.605, 15.329], [1.668, 5.991, 7.671], [7.588, 9.696, 14.787], [1.436, 3.488, 6.372], [1.523, 9.746, 12.76], [1.757, 0.824, 12.852], [7.749, 8.847, 8.932], [9.665, 2.289, 14.795], [5.057, 1.28, 10.418], [1.591, 7.332, 11.71], [9.06, 3.06, 6.718], [9.16, 4.525, 7.362], [2.323, 1.757, 8.588], [0.297, 4.211, 11.198], [7.065, 5.427, 14.534], [0.811, 7.009, 10.367], [2.502, 4.258, 5.359], [5.231, 5.897, 5.581], [8.766, 7.8, 9.665], [10.422, 5.681, 10.641], [0.892, 1.212, 9.11], [1.892, 6.64, 9.151], [4.755, 7.649, 11.453], [9.085, 3.116, 13.585], [6.396, 6.218, 6.725], [2.272, 8.316, 12.813], [6.425, 4.864, 7.662], [9.197, 1.808, 7.751], [10.15, 8.825, 14.995], [5.918, 7.503, 7.581], [6.14, 3.351, 7.085], [2.119, 2.193, 7.036], [5.834, 2.175, 8.155], [2.988, 2.785, 9.636], [3.899, 4.96, 6.008], [4.132, 6.15, 11.529], [10.445, 3.09, 5.777], [4.702, 3.563, 6.336], [2.264, 7.589, 14.203], [2.984, 1.292, 11.883], [1.917, 4.361, 11.5], [10.087, 4.091, 12.687], [6.086, 8.028, 12.349], [3.833, 2.262, 10.93], [4.402, 3.571, 11.644], [9.078, 0.795, 10.31], [7.493, 2.953, 6.203], [5.788, 4.932, 15.378], [7.9, 7.021, 10.783], [10.249, 8.26, 10.16], [8.054, 4.118, 14.348], [9.209, 6.753, 8.569], [0.376, 6.528, 6.751], [5.028, 0.92, 8.819], [9.05, 10.12, 12.702], [9.854, 1.72, 9.234], [5.696, 10.062, 8.319], [9.309, 6.097, 7.121], [1.32, 4.409, 7.732], [3.4, 4.791, 12.123], [7.9, 10.814, 22.689], [9.726, 4.926, 16.93], [2.646, 3.078, 24.455], [6.15, 4.449, 22.98], [9.765, 6.912, 20.176], [9.65, 9.356, 20.869], [4.402, 7.033, 24.082], [2.693, 9.436, 20.82], [2.65, 4.448, 22.982], [3.669, 1.182, 15.679], [9.649, 9.7, 22.982], [9.557, 1.589, 20.819], [6.153, 5.888, 24.506], [7.888, 2.782, 20.448], [0.983, 8.048, 20.267], [7.898, 8.288, 22.498], [0.902, 7.035, 24.082], [0.897, 8.287, 22.498], [9.65, 8.329, 24.456], [3.382, 3.204, 16.259], [2.805, 10.657, 19.075], [6.152, 0.638, 24.505], [2.72, 5.482, 19.268], [4.434, 4.13, 18.934], [4.112, 9.179, 18.671], [9.568, 4.164, 20.699], [2.647, 8.328, 24.458], [4.673, 1.224, 18.92], [2.649, 9.699, 22.984], [7.902, 7.034, 24.082], [4.395, 8.287, 22.499], [4.569, 9.992, 15.365], [0.9, 1.785, 24.08], [0.9, 10.812, 22.692], [0.788, 2.849, 20.343], [8.106, 9.283, 18.763], [2.564, 1.73, 20.33], [2.668, 4.172, 20.868], [0.896, 3.036, 22.496], [6.134, 9.448, 20.702], [7.729, 6.58, 18.683], [9.479, 5.312, 18.814], [7.98, 7.989, 20.282], [9.65, 0.638, 24.506], [4.393, 3.036, 22.496], [6.1, 5.451, 19.299], [0.902, 5.564, 22.693], [2.651, 0.637, 24.506], [0.989, 4.318, 18.934], [6.147, 3.079, 24.451], [0.879, 9.598, 18.917], [4.394, 8.065, 20.332], [2.653, 5.886, 24.507], [4.4, 1.785, 24.08], [9.647, 3.079, 24.452], [4.4, 5.563, 22.692], [6.148, 8.329, 24.454], [9.65, 4.45, 22.98], [6.159, 1.759, 20.904], [7.901, 1.786, 24.079], [4.399, 10.812, 22.692], [10.8, 1.701, 18.689], [1.414, 6.911, 18.523], [6.149, 9.7, 22.981], [4.378, 2.769, 20.399], [7.895, 3.039, 22.495], [6.177, 4.224, 20.877], [9.581, 10.692, 19.339], [9.651, 5.888, 24.506], [7.741, 4.045, 18.791], [7.901, 5.565, 22.69], [2.449, 0.584, 17.141], [6.442, 8.4, 16.694], [6.165, 6.941, 20.652], [4.469, 6.609, 18.764], [5.246, 2.188, 14.693], [7.755, 1.293, 18.884], [1.94, 8.608, 16.495], [2.174, 1.275, 14.329], [8.664, 7.756, 13.148], [3.722, 8.696, 12.111], [8.367, 2.131, 12.473], [6.213, 10.924, 19.614], [7.509, 2.701, 16.545], [4.39, 3.861, 14.909], [2.698, 6.874, 20.71], [10.31, 6.23, 14.767], [5.897, 0.197, 13.191], [0.904, 2.898, 16.57]]}, "run_times": ["melt and quench of 2 cells with the learned potential PET-MAD, 64 runs (161 atoms): 2,061 to 5,702 s each on 4 vCPUs (AMD EPYC, Intel Xeon).", "r²SCAN relaxation, 128 runs (161 atoms): 118 to 1,322 s each on 16 vCPUs (AMD EPYC, Intel Xeon).", "HSE06 single point, 4 runs (161 atoms): 533 to 965 s each on 16 vCPUs (AMD EPYC, Intel Xeon)."]}